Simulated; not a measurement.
{"formula": "ScAgInSn", "space_group": "Pmmm", "property": "orbital make-up of the electronic states", "method": {"name": "r²SCAN, with Löwdin's projections of the states", "program": "our DFT code", "known_error": "In our tests on 61 crystals, our DFT code and VASP agreed within 0.05 eV on a centre and 1 point on a share nine times in ten, but another choice of orbitals often changes a share by 10 to 60% of itself, and typically moves a centre by 0.1 eV, or by 0.3 for an early metal's d and 0.7 for a metal's p."}, "notes": ["Our DFT code projects the states on free atoms' orbitals, made orthogonal by Löwdin's method, and our own script averages over energy, so counts and shares are approximate.", "A shell's centre is the mean energy of the middle 80% of its filled states, over all its element's atoms, and its marks are the means around their 10% and 90% points. Its count includes its share of the bonds, so a formally empty shell has one too.", "Energies are from the Fermi level, and states are counted down to −12 eV, or −17 for Sc 3d, In 5s, In 5p, Sn 5s and Sn 5p. A shell may have gaps between its marks, so its centre is a mean and needn't be a level. Weight in a distant band can pull a mark far out, and the centre too.", "Densities of states are of both spins, and are converged to about 5%, except beside narrow peaks and in dips. Those at the Fermi level are averaged over about 0.1 eV, so beside a steep edge they take in its tail.", "The rest of the states lies in shells that aren't named, such as most elements' outer s, or in no orbital, as between the atoms. Most metals' empty p shells aren't projected on, so their neighbours' counts and shares take in part of that weight.", "The d shell of Sc is wide enough to take in part of the neighbours' states, so its weight in the filled states and at the Fermi level can be too high.", "These states are calculated without spin–orbit coupling, which would split In 5p and Sn 5p.", "The remaining notes are on the crystal's structure and ground state.", "r²SCAN puts grey tin, the reference for Sn, about 0.1 eV per atom too far below white tin, the metal (against the real difference in Mehl et al., arXiv:2010.07168). So a metal's formation energy can be about 0.1 eV too high for each Sn atom, as our fit to measured intermetallics also finds, with a wide scatter. That changes its energy above the hull only where elemental Sn is a competing phase."], "values": {"filled_shells": {"Sc 3d": {"electrons_per_atom": 2.0, "centre_eV": -1.85, "lower_mark_eV": -5.8, "upper_mark_eV": -0.3}, "Ag 4d": {"electrons_per_atom": 9.8, "centre_eV": -5.21, "lower_mark_eV": -5.8, "upper_mark_eV": -4.1}, "In 5s": {"electrons_per_atom": 1.3, "centre_eV": -5.84, "lower_mark_eV": -9.2, "upper_mark_eV": -1.8}, "In 5p": {"electrons_per_atom": 2.3, "centre_eV": -3.47, "lower_mark_eV": -8.2, "upper_mark_eV": -0.8}, "Sn 5s": {"electrons_per_atom": 1.4, "centre_eV": -7.65, "lower_mark_eV": -9.6, "upper_mark_eV": -3.0}, "Sn 5p": {"electrons_per_atom": 2.9, "centre_eV": -3.2, "lower_mark_eV": -6.6, "upper_mark_eV": -1.0}}, "states_at_the_fermi_level_per_eV_per_atom": 0.32, "mean_states_per_eV_per_atom_in_ranges_from_the_fermi_level": {"−1.5 to 0 eV": 0.44, "−0.3 to 0 eV": 0.3, "0 to 0.3 eV": 0.39, "0 to 1.5 eV": 0.52}, "shares_at_the_fermi_level_percent": {"Sc 3d": 48, "In 5p": 19, "Sn 5p": 12, "In 5s": 4, "Ag 4d": 3, "Sn 5s": 2, "the rest": 10}, "states_at_the_fermi_level_per_eV_per_atom_of_its_element": {"Sc 3d": 0.62, "Ag 4d": 0.044, "In 5s": 0.055, "In 5p": 0.25, "Sn 5s": 0.029, "Sn 5p": 0.16}}, "structure": {"cell": {"a": 4.246, "b": 4.33, "c": 4.607}, "sites": [["Sc", "1a", 0, 0, 0], ["Ag", "1g", 0, 0.5, 0.5], ["In", "1d", 0.5, 0, 0.5], ["Sn", "1f", 0.5, 0.5, 0]], "relaxed_in": "r²SCAN", "starting_structure": "a calculated one from the Alexandria database"}, "ground_state": {"method": "r²SCAN", "program": "our DFT code", "energy_above_hull_meV_per_atom": 17, "magnetic_order": "none"}, "notes_on_the_results": {"notes": ["Within 1.5 eV of the Fermi level the density of states, per eV and atom and averaged over about 0.1 eV, is highest (0.80) at the upper end of that range. Within 1.5 eV of the Fermi level it is lowest (0.30) at −0.15 eV."]}, "run_times": {"this_property": ["Our DFT code, r²SCAN single point with density of states (4 atoms, 576 k-points, 3,360-point k-mesh for the density of states): 43 s on 4 vCPUs (AMD EPYC)."]}}